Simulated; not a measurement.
{"formula": "Ba2Sr3Zn7", "space_group": "P-62m", "property": "magnetic ground state among collinear orders", "method": {"name": "r²SCAN", "program": "dft", "known_error": "On metals with no moment on V to Ni or in an f shell in our tests, it told rightly whether a magnet has a net moment or is an antiferromagnet in 4 of 7, gave moments to 7 of 18 that have no magnetic order, and made weak magnets' moments several times too large. Its competing phases and elements may have used any of our builds. Put on one zero, their energies agreed within 0.13 meV per atom in nine of ten, but about one magnetic run in fifty ended in another state."}, "notes": ["The moments are spins alone, and a site's is that within a sphere whose radius is about 0.4 of its atom's shortest bond."], "caution": "Some of these results are doubtful; see the notes after them.", "values": {"magnetic_order": "ferromagnetic", "kind_of_order_is_decided_in_this_method": false, "net_moment_μB_per_formula_unit": 0.52, "magnetisation_T": 0.017, "site_moments_μB": {"Ba": 0.05}, "spin_polarisation_at_fermi_level_percent": -27, "list_of_orders": [{"order": "parallel spins", "energy_meV_per_magnetic_atom": 0}, {"order": "no moments", "energy_meV_per_magnetic_atom": 12.0}]}, "structure": {"cell": {"a": 9.767, "c": 4.43}, "sites": [["Ba", "2c", "1/3", "2/3", 0], ["Sr", "3g", 0.2521, 0, 0.5], ["Zn", "1a", 0, 0, 0], ["Zn", "3f", 0.7257, 0, 0], ["Zn", "3g", 0.6034, 0, 0.5]], "relaxed_in": "r²SCAN", "starting_structure": "a calculated one, made by putting other elements into a structure from the Materials Project or the Crystallography Open Database and relaxing it with the learned potential PET-OMat"}, "ground_state": {"method": "r²SCAN", "program": "dft", "energy_above_hull_meV_per_atom": 20}, "notes_on_the_results": {"notes": ["By their coarse meshes of k-points, the list's energies can be several meV off.", "The polarisation is averaged over about 0.1 eV, and is negative since it favours the minority spin.", "The magnetic order is undecided, since no order with opposed spins was tried. The values are for parallel spins. DFT often gives a metal weak moments that the real one lacks, so this one's may not be real.", "This is the lowest state found from two collinear starts. The list's distances and energies, per Ba, are from rougher runs with fewer k-points, on the structure to which parallel spins first relaxed. With the two compared states relaxed and with the full k-points, the best other state lies 1.3 meV per Ba higher. Most of the moment lies outside the spheres of the atoms that count as magnetic, so these energies aren't couplings between those atoms' spins."]}}